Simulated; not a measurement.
{"formula": "BaYbFe4O7", "space_group": "P2_1", "property": "refractive index and optical absorption", "method": {"name": "r²SCAN+U by independent particles, moved to HSE06's gap, without excitons, local fields, phonons or spin–orbit coupling", "program": "dft", "known_error": "We have no test on compounds of ytterbium, and in our tests on 54 other crystals with direct gaps over 1.2 eV, it missed the refractive index measured below the gap by 3% on average."}, "notes": ["Spin–orbit coupling, which is left out, splits a partly filled f shell, and may change the gap and this spectrum markedly.", "HSE06 can hold up moments and open a false gap in a compound that is really a metal, as many with one d electron or a mixed valence are.", "The onsets share the error of HSE06's gap. In our tests on 44 magnetic insulators of 3d metals, HSE06 missed the measured gap, mostly an edge of absorption, by 0.7 eV on average, and was usually too wide.", "Coordinates of k are in the reciprocal axes of the conventional cell.", "The remaining notes are on the crystal's structure and ground state.", "r²SCAN binds trivalent Yb too weakly, by about 0.6 eV for each Yb atom beyond its usual error, and divalent YbCl₂ by 0.4, in our tests against measurement. It also puts Yb's filled 4f levels too high, which narrows the gap of a compound of divalent Yb or closes it.", "Beside the open 4f shell of trivalent Ce, Eu or Yb, the gap in r²SCAN+U usually opens at the 4f levels, and was 4 to 8 times too narrow in our tests on five oxides.", "r²SCAN+U can choose the wrong magnetic order, or give one to a crystal that really has none.", "With a U, an order of the d orbitals can distort a crystal far more than it really does."], "caution": "Some of these results are doubtful; see the notes after them.", "values": {"refractive_index_at_long_wavelengths": 2.13, "electronic_permittivity": 4.53, "refractive_index_at_589_nm": 2.85, "refractive_index_at_589_nm_by_polarisation": {"at 19° from c": 2.27, "along b": 2.89, "at 20° from a": 3.3}, "birefringence_at_long_wavelengths": 0.237, "birefringence_at_589_nm": 1.032, "abbe_number": null, "onset_of_direct_absorption_at_1_per_μm_eV": 2.25, "onset_above_band_gap_eV": 0.1, "onset_of_direct_absorption_at_10_per_μm_eV": 2.25, "direct_absorption_at_589_nm_per_μm": 0, "efficiency_of_an_ideal_solar_cell_0.5_μm_thick_by_direct_absorption_percent": 10.7}, "structure": {"cell": {"a": 6.232, "b": 9.126, "c": 6.285, "beta": 91.11}, "sites": [["Ba", "2a", 0.2363, 0, 0.2676], ["Yb", "2a", 0.2447, 0.2521, 0.7501], ["Fe", "2a", 0.0113, 0.8738, 0.771], ["Fe", "2a", 0.2384, 0.6273, 0.4911], ["Fe", "2a", 0.2845, 0.6313, 0.9715], ["Fe", "2a", 0.4987, 0.8706, 0.7339], ["O", "2a", 0.0279, 0.243, 0.4579], ["O", "2a", 0.0488, 0.7795, 0.0383], ["O", "2a", 0.2254, 0.4968, 0.7379], ["O", "2a", 0.2352, 0.4969, 0.2322], ["O", "2a", 0.2458, 0.0007, 0.7197], ["O", "2a", 0.4356, 0.2199, 0.0527], ["O", "2a", 0.461, 0.7716, 0.4431]], "relaxed_in": "r²SCAN+U (U = 2.5 eV on Fe)", "starting_structure": "a calculated one from the Materials Project"}, "ground_state": {"method": "r²SCAN+U", "program": "dft", "energy_above_hull_meV_per_atom": 30, "magnetic_order": "ferrimagnetic"}, "notes_on_the_results": {"notes": ["The shift to HSE06's gap, of 2.06 eV, is probably set by d or f levels. It would then be false for the other transitions, and this spectrum far from the real one.", "Every transition is moved up by 2.06 eV, which makes the least direct gap 2.25 eV, as in HSE06. The band gap in HSE06 is 2.15 eV, and without a phonon or the flip of a spin nothing is absorbed between the two.", "The transition across r²SCAN+U's least direct gap, at a point near k = (0.13, 0, −0.47), is weak: its Kane energy 2|p|²/m is 0.02 eV, as a mean over polarisations. No transition at that point up to 3.0 eV higher has a mean Kane energy of 1 eV. But absorption is strong just above that gap, so the transition across the least direct gap doesn't describe the edge.", "Up to 9 eV, the mean ε₂, smoothed by 0.1 eV, has peaks of 8.7 at 2.3 eV, 0.14 at 3.1 eV, 1.8 at 4.0 eV and 1.9 at 5.5 eV.", "The mean index doesn't rise from 656 nm to 486, where it is 2.46 and 1.30, so it has no Abbe number.", "Sunlight (AM1.5G) offers 11.5 mA/cm² above the band gap of 2.15 eV, of which a film 500 nm thick on a mirror, with no reflection at its front, absorbs 6.3 by direct transitions. With only the radiative loss of a perfect absorber with that gap, a film's efficiency would be 10.7%. That is as uncertain as the absorption near the edge.", "The shift exceeds the gap that it corrects, so the strength of the absorption near the edge is uncertain. Where that absorption is strong, the index is uncertain too, even at long wavelengths. In a magnet one shift for all transitions is crude, and those within an ion's own shell, which colour many such crystals, are missing. r²SCAN+U misplaces the f levels of Yb, so the transitions from or to them are unreliable.", "The remaining notes are on the crystal's structure and ground state.", "The crystal's relaxation began in space group I-4 with 13 atoms in the primitive cell, and didn't keep that symmetry.", "One compound that might be among its lowest competing phases, Yb₄Fe₉O₁₇ (structure by analogy, space group C2, with 30 atoms in its primitive cell), went uncalculated, so the energy above the hull may be too low.", "The lowest calculated mixture of competing phases rests on the fitted energy of Fe, with which that metal's compounds are usually off by 0.1 eV for each of its atoms, and seldom by over 0.3. Alloys and other metal-rich compounds of Fe are left out in r²SCAN+U, and one of them might lower the mixture.", "Against the structure on which the magnetic orders were first compared, the lowest one's relaxation strains the crystal by up to 2.4% and shifts atoms by up to 0.20 Å.", "The ground state's band edges weren't searched for again with spin–orbit coupling, so its gap with that may be too wide."]}, "run_times": {"this_property": ["HSE06 single point with band energies (26 atoms, 24 k-points, bands at 5 k-points, spin-polarised): 55 min on 16 vCPUs (AMD EPYC).", "r²SCAN+U single point with independent-particle optics, with its SCF unconverged, 2 runs (26 atoms, 96 k-points, spin-polarised): 8.8 min (137 empty bands) and 9.8 min (1 k-point for the optics, 90 empty bands) on 16 vCPUs (AMD EPYC).", "r²SCAN+U single point with independent-particle optics (26 atoms, 96 k-points, 137 empty bands, k·p interpolation between the k-points, spin-polarised): 48 min on 16 vCPUs (AMD EPYC).", "r²SCAN+U single point with independent-particle optics (26 atoms, 96 k-points, 1 k-point for the optics, 90 empty bands, spin-polarised): 14 min on 32 vCPUs (AMD EPYC).", "Together these used 40 vCPU-hours."]}}